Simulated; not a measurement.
{"formula": "CaVMnP2", "space_group": "I-4m2", "property": "plasma frequency and Fermi velocity", "method": {"name": "r²SCAN", "program": "The DFT code and BoltzTraP2 26.3.1", "known_error": "In our tests on 28 metals, its plasma frequencies missed the measured ones by 13% in the median and were mostly too high, most of all in the magnets Fe and FeSn, at 1.7 and 2.6 times the measured."}, "notes": ["BoltzTraP2 interpolated the bands from 210 irreducible k-points. The sums over the Fermi surface are at 300 K, without spin–orbit coupling. The plasma frequency is Drude's, unscreened. All electrons are taken to have one mean free path λ, which isn't calculated. Correlations that make electrons heavier are left out.", "These are the figures of the magnetic order that is given, and can change much with that order.", "The remaining notes are on the crystal's structure and ground state.", "r²SCAN can give a metal moments that are too large, or that the real one lacks, and can choose the wrong order."], "values": {"plasma_frequency_eV": 2.26, "rms_fermi_velocity_1e5_m_per_s": 2.87, "resistivity_times_mean_free_path_1e-16_ohm_m2": 30.1, "lowest_plasma_frequency_eV": 1.9, "highest_plasma_frequency_eV": 2.42, "resistivity_times_mean_free_path_along_best_axis_1e-16_ohm_m2": 26.5, "resistivity_times_mean_free_path_along_worst_axis_1e-16_ohm_m2": 41.5, "spin_polarisation_of_current_percent": -88}, "structure": {"cell": {"a": 3.857, "c": 11.872}, "sites": [["Ca", "2a", 0, 0, 0], ["V", "2c", 0, 0.5, 0.25], ["Mn", "2d", 0, 0.5, 0.75], ["P", "4e", 0, 0, 0.3686]], "relaxed_in": "r²SCAN", "starting_structure": "a calculated one from the Alexandria database"}, "ground_state": {"method": "r²SCAN", "program": "dft", "energy_above_hull_meV_per_atom": 82, "magnetic_order": "ferrimagnetic"}, "notes_on_the_results": {"notes": ["The plasma frequency is 2.42 eV in the ab plane and 1.90 along c, with a root mean square of 2.26.", "The resistivity times λ is 26.5 × 10⁻¹⁶ Ω m² in the ab plane and 41.5 along c, with a harmonic mean of 30.1.", "The mean plasma frequency is 0.56 eV for the majority spin and 2.19 eV for the minority spin, which add in squares. In these sums the two spins have 0.05 and 0.38 states per eV and atom, with root-mean-square velocities of 2.16 and 2.94 × 10⁵ m/s. With one relaxation time, the current's spin polarisation is 88%, in favour of the minority spin."]}, "run_times": {"this_property": ["r²SCAN single point with band energies (5 atoms, 972 k-points, bands at 87 k-points, spin-polarised): 35 s on 4 vCPUs (Intel Xeon).", "r²SCAN single point with band energies, 2 runs (5 atoms, 972 k-points, spin-polarised): 20 s (bands at 210 k-points) and 28 s (bands at 320 k-points) on 16 vCPUs (Intel Xeon).", "BoltzTraP2, band interpolation and Boltzmann transport, 2 runs (5 atoms, 8 bands): 4 s (210 irreducible k-points) and 5 s (87 irreducible k-points) on 4 vCPUs (AMD EPYC).", "Together these used 16 vCPU-minutes."]}}